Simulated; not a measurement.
{"formula": "SnSe2", "space_group": "P-3m1", "property": "point defect", "of": {"defect": "As on Se's site"}, "method": {"name": "r²SCAN+rVV10 supercell at one k-point, searched from several starting structures in PBEsol, corrected for its size, and set against HSE06's band edges", "program": "VASP 6.6.1, with our DFT code for the band edges and the permittivity, and pydefect 0.10.1 for the correction", "known_error": "Twenty-four acceptors' levels were 0.26 eV from measured ones on average, and mostly too deep; formation energies were 0.5 eV off for Schottky and Frenkel pairs, nearly all in halides, and a like calculation of neutral oxygen vacancies was 0.8 eV off."}, "notes": ["Charges from +3 to −1 were calculated, in a supercell of 54 atoms whose images lie 11.5 Å apart. There, at one mean-value k-point, away from Γ, VASP relaxed 13 defect structures with PBEsol, and then, with r²SCAN+rVV10, the best at each charge that the defect held. A relaxation stops, often at its first step in the second functional, once it is predicted to gain under 4 meV more in the first or 8 meV in the second, and that gain is counted. One that runs out of steps may have up to 50 meV left. The size correction (after Kumagai and Oba) uses a static permittivity of 8 to 21 by axis.", "Only the nearest neighbours are listed, so longer bonds may be left out."], "caution": "The crystal's structure or ground state is in some doubt; see the notes after the results.", "values": {"host_band_gap_eV": 1.3, "stable_charges": [3, 1, -1], "transition_levels": [{"charges": "+3/+1", "above_valence_band_eV": 0.75, "below_conduction_band_eV": 0.55}, {"charges": "+1/-1", "above_valence_band_eV": 0.81, "below_conduction_band_eV": 0.5}], "formation_energy_with_fermi_level_at_valence_band_top_eV": {"+3": -1.0, "+2": 0.04, "+1": 0.49, "0": 1.44, "-1": 2.1}, "formation_energy_with_fermi_level_in_mid_gap_eV": 0.95, "growth_for_these_energies": {"favours_the_defect": "most", "chemical_potentials_from_elements_at_0_K_eV": {"As": 0.0, "Se": -0.37}, "in_equilibrium_with": ["elemental As", "solid SnSe from the Materials Project"]}, "capture_of_a_carrier": {"charge_before": -1, "captures": "hole", "zero_phonon_line_eV": 0.66, "relaxation_energy_eV": 0.22, "mean_phonon_energy_meV": 17, "huang_rhys_factor": 13.0, "classical_barrier_to_nonradiative_capture_eV": 0.22, "emission_peak_if_radiative_eV": 0.44, "emission_width_at_300_K_eV": 0.26}}, "structure": {"cell": {"a": 3.825, "c": 6.232}, "sites": [["Sn", "1a", 0, 0, 0], ["Se", "2d", "1/3", "2/3", 0.2529]], "relaxed_in": "r²SCAN+rVV10", "starting_structure": "a measured one from the Crystallography Open Database"}, "ground_state": {"method": "r²SCAN+rVV10", "program": "our DFT code", "energy_above_hull_meV_per_atom": 0, "magnetic_order": "none"}, "notes_on_the_results": {"notes": ["Aligned by the mean electrostatic potential, HSE06's valence-band top lies 0.24 eV below r²SCAN+rVV10's, and its conduction-band bottom 0.16 eV above r²SCAN+rVV10's, whose gap is 0.90 eV with the supercell's settings. These values leave out spin–orbit coupling, which narrows the ground state's gap by 0.03 eV. Unless it is said below, a deep level stays put while those edges move, so its depth changes by that edge's shift.", "The level (+3/+1) takes more than one electron at once (negative U), and there the charge +2 lies 0.30 eV higher. The level (+1/−1) takes more than one electron at once (negative U), and there the charge 0 lies 0.14 eV higher.", "At a charge of −1, it has 3 Sn at 2.67 Å, where Se had 3 Sn at 2.71 Å. At a charge of +1, it has 1 Se at 2.45 Å and 2 Sn at 2.80 Å, where Se had 3 Sn at 2.71 Å, and lies 0.7 Å off the site. At a charge of +3, it has 2 Se at 2.42 Å, where Se had 3 Sn at 2.71 Å, and lies 1.3 Å off the site.", "At a charge of −1 the defect can capture a hole from the valence-band top, which frees 0.66 eV. The atoms then move, by 2.8 amu^½ Å in mass-weighted distance, and give 0.22 eV to phonons, so the emission peaks at 0.44 eV. Of that relaxation, 0.08 eV is the correction for the cell's size, mostly for the ions' polarisation beyond it. The motion and its forces are only those within the cell. By the forces that set off that motion, the phonons' mean energy is 17 meV, and so the Huang–Rhys factor is 13. That makes the band 0.15 eV wide at half its height in the cold, and 0.26 eV at 300 K. The two states' parabolas cross 0.22 eV up, which is the classical barrier to capture without light. Any error in HSE06's gap passes into these energies. This capture is at the level (0/−1), 0.66 eV above the valence-band top and 0.64 eV below the conduction-band bottom. That isn't among the levels above, since the state at a charge of 0 misses being stable by 0.14 eV where it comes nearest. In that state, with one unpaired electron and 40% of the atoms' spin on one As, it has 3 Sn at 2.69 to 2.89 Å, where Se had 3 Sn at 2.71 Å. Stiff modes rule the phonons' mean energy, so the Huang–Rhys factor is a lower bound. In our tests in GaN, this method's emission peaks were 0.15 to 0.9 eV too low.", "With the Fermi level less than 0.33 eV above the valence-band top its energy is below zero, so it would form until it had pushed the Fermi level back.", "The remaining notes are on the crystal's structure and ground state.", "At its size, the gap in r²SCAN+rVV10 is typically 20 to 40% too narrow, by our tests, and can be under half the real one."]}, "run_times": {"this_property": ["Our DFT code, r²SCAN single point, 2 runs (3 atoms): 4 s (144 k-points) and 5 s (576 k-points) on 4 vCPUs (AMD EPYC).", "Our DFT code, r²SCAN single point with band energies, 4 runs (3 atoms): from 4 s (320 k-points, bands at 36 k-points) to 6 s (320 k-points, bands at 192 k-points) on 4 vCPUs (AMD EPYC), summing to 19 s.", "Our DFT code, HSE06 single point with band energies (3 atoms, 240 k-points, bands at 5 k-points): 42 s on 16 vCPUs (AMD EPYC).", "Our DFT code, r²SCAN DFPT Γ-point phonons, permittivity and Born charges with their ground state (3 atoms, 320 k-points, 320-point k-mesh for the density and further k-points of its own for the field's response): 48 s on 4 vCPUs (AMD EPYC).", "pydefect, finite-size charge corrections, 15 runs: 2 to 3 s each on 4 vCPUs (AMD EPYC), summing to 35 s.", "Its runs, timed or not, include those on the perfect crystal, and any on an element, but not those behind its hull of competing phases."]}}